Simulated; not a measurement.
{"material": "Ta(110) on Pd₂Si(10−11) (Fe₂P structure)", "family": "metal films on ceramics with which they would react", "design": {"metal": "Ta(110)", "substrate": "Pd2Si(10-11)"}, "interface": "Ta(110) on Pd₂Si(10−11) (Fe₂P structure)", "metal_structure": "bcc", "model": "A clean film on a clean face, at 0 K. It is strained to a common cell with at least six of its atoms to a layer, and never to a smaller one or a multiple of that, even where the two lattices match, so it usually meets the face at many different sites. The work of adhesion is the work to part them, or twice the metal's surface energy if that is less. The contact angle follows from it by the Young–Dupré equation.", "method": "r²SCAN+rVV10 with PAW at 450 eV, in the DFT code. The learned potential PET-MAD searched for the face's reconstruction and the film's placing, and DFT relaxed the lowest that it found, with the ceramic's lower half held and the film's outer layers rigid. There is no dipole correction. Each material's crystal and surface energy, and an insulator's band edges, were calculated once beforehand, and aren't among this design's timed runs.", "check_against_measurements": {"summary": "This method failed its check. On 45 pairs that would react, changes in the work of adhesion were 1.3 J/m² from those of liquid drops, mostly read at second hand, where 0.45 was allowed and predicting none gives 0.94. Under half of the large changes had the right sign. The drops' works were divided by 0.78, for temperature. A real drop lies on the products of its reaction, while this film lies on the unreacted crystal. The angle was not scored, and the height and any barrier are unchecked.", "properties": {}}, "work_of_adhesion_J_per_m2": 3.77, "work_to_part_J_per_m2": 3.77, "work_to_part_before_sides_relax_J_per_m2": 4.6, "work_to_part_by_PET_MAD_J_per_m2": 3.23, "given_back_as_sides_relax_J_per_m2": {"film": 0.16, "ceramic": 0.67}, "contact_angle_degrees": 71, "metal_surface_energy_J_per_m2": 2.86, "ceramic_surface_energy_mean_of_both_faces_J_per_m2": 1.93, "first_layer_above_highest_ceramic_atom_angstrom": 1.85, "first_layer_to_nearest_ceramic_atom": {"Ta–Pd": {"least_angstrom": 2.51, "mean_angstrom": 2.78, "film_atoms": 11, "film_atoms_near_the_least": 8, "near_means_within_angstrom": 0.35}, "Ta–Si": {"least_angstrom": 2.6, "mean_angstrom": 2.91, "film_atoms": 11, "film_atoms_near_the_least": 7, "near_means_within_angstrom": 0.35}}, "in_the_top_angstrom_of_a_cell_of_the_bare_face": "2 Pd and 2 Si", "area_angstrom2": 85.1, "film_principal_strains": [0.062, -0.0511], "angle_as_laid_between_film_shortest_in_plane_bond_and_face_shortest_repeat_degrees": 12.8, "k_mesh": [4, 2, 1], "crystals": ["Pd₂Si is indexed in P-62m, with a = 6.460 Å, c = 3.479 Å, as DFT relaxed it. It started from the Crystallography Open Database's entry 9017376, which PET-MAD relaxed first."], "structure_relaxed_by_PET_MAD": {"cell_angstrom": [[-4.493, 5.801, 0.0], [-10.181, -5.801, 0.0], [0.0, 0.0, 28.006]], "elements": ["Pd", "Pd", "Pd", "Pd", "Pd", "Pd", "Si", "Si", "Pd", "Pd", "Si", "Si", "Si", "Si", "Pd", "Pd", "Pd", "Pd", "Pd", "Pd", "Pd", "Pd", "Pd", "Pd", "Si", "Si", "Pd", "Pd", "Si", "Si", "Si", "Si", "Pd", "Pd", "Pd", "Pd", "Pd", "Pd", "Pd", "Pd", "Pd", "Pd", "Si", "Si", "Pd", "Pd", "Si", "Si", "Si", "Si", "Pd", "Pd", "Pd", "Pd", "Ta", "Ta", "Ta", "Ta", "Ta", "Ta", "Ta", "Ta", "Ta", "Ta", "Ta", "Ta", "Ta", "Ta", "Ta", "Ta", "Ta", "Ta", "Ta", "Ta", "Ta", "Ta", "Ta", "Ta", "Ta", "Ta", "Ta", "Ta", "Ta", "Ta", "Ta", "Ta", "Ta", "Ta", "Ta", "Ta", "Ta", "Ta", "Ta", "Ta", "Ta", "Ta", "Ta", "Ta"], "positions_angstrom": [[-10.584, -0.358, 5.5], [-3.247, -0.358, 5.5], [-5.583, 1.277, 5.825], [-8.427, -4.524, 5.825], [-11.185, -4.386, 6.166], [-8.341, 1.415, 6.166], [-9.874, -2.426, 6.376], [-7.03, 3.374, 6.376], [-12.352, -1.913, 6.878], [-5.015, -1.913, 6.878], [-3.288, 1.673, 6.707], [-10.625, 1.673, 6.707], [-14.265, -0.186, 7.255], [-6.928, -0.186, 7.255], [-4.877, 3.381, 7.457], [-7.721, -2.42, 7.457], [-9.458, -0.333, 8.05], [-2.121, -0.333, 8.05], [-4.834, 0.491, 8.306], [-12.172, 0.491, 8.306], [-10.018, -3.676, 8.591], [-7.174, 2.124, 8.591], [-2.618, 2.236, 9.062], [-9.955, 2.236, 9.062], [-11.46, -1.576, 9.264], [-4.123, -1.576, 9.264], [-4.04, 4.729, 9.706], [-6.628, -1.139, 9.752], [-4.967, 2.419, 9.847], [-7.778, -3.308, 9.791], [-1.397, 0.567, 10.362], [-8.579, 0.612, 10.192], [-9.305, -1.577, 10.618], [-6.607, 4.02, 10.641], [-3.841, 0.396, 10.88], [-11.168, 0.56, 11.023], [-6.515, 1.159, 11.243], [-9.405, -4.424, 11.136], [-11.624, -2.763, 11.388], [-8.999, 2.477, 11.792], [-4.81, 3.966, 13.108], [-7.155, -2.589, 12.224], [-13.138, -0.876, 11.798], [-5.431, -0.926, 12.298], [-8.376, -0.098, 13.144], [-1.72, 0.738, 12.859], [-9.396, -2.536, 13.091], [-7.078, 2.101, 13.351], [-2.752, 2.749, 13.39], [-10.619, 1.359, 13.435], [-11.323, -0.975, 13.414], [-3.162, -1.428, 13.272], [-4.799, 1.117, 13.45], [-9.238, -5.127, 13.64], [-9.035, 2.036, 15.379], [-11.654, 3.601, 15.201], [-12.205, 1.034, 15.641], [-14.197, 5.17, 15.534], [-15.074, 2.564, 15.363], [-15.604, -0.092, 15.485], [-17.561, 4.237, 15.562], [-18.053, 1.525, 15.644], [-18.825, -1.089, 15.589], [-20.666, 3.089, 15.554], [-11.103, 6.23, 15.488], [-7.589, 2.562, 17.799], [-10.171, 4.141, 17.794], [-10.674, 1.498, 17.818], [-12.668, 5.708, 17.79], [-13.293, 3.079, 17.701], [-13.945, 0.458, 17.821], [-15.847, 4.689, 17.814], [-16.475, 2.049, 17.821], [-17.135, -0.59, 17.827], [-19.069, 3.62, 17.831], [-19.713, 0.967, 17.848], [-9.155, 2.033, 20.176], [-11.715, 3.615, 20.176], [-12.34, 0.978, 20.176], [-14.274, 5.197, 20.176], [-14.9, 2.56, 20.176], [-15.526, -0.076, 20.176], [-17.459, 4.142, 20.176], [-18.085, 1.506, 20.176], [-18.711, -1.131, 20.176], [-20.645, 3.088, 20.176], [-11.089, 6.251, 20.176], [-7.563, 2.56, 22.506], [-10.122, 4.142, 22.506], [-10.748, 1.506, 22.506], [-12.682, 5.724, 22.506], [-13.307, 3.087, 22.506], [-13.933, 0.451, 22.506], [-15.867, 4.669, 22.506], [-16.492, 2.033, 22.506], [-17.118, -0.604, 22.506], [-19.052, 3.615, 22.506], [-19.678, 0.978, 22.506]]}, "structure_relaxed_by_DFT": {"cell_angstrom": [[-4.493, 5.801, 0.0], [-10.181, -5.801, 0.0], [0.0, 0.0, 28.006]], "elements": ["Pd", "Pd", "Pd", "Pd", "Pd", "Pd", "Si", "Si", "Pd", "Pd", "Si", "Si", "Si", "Si", "Pd", "Pd", "Pd", "Pd", "Pd", "Pd", "Pd", "Pd", "Pd", "Pd", "Si", "Si", "Pd", "Pd", "Si", "Si", "Si", "Si", "Pd", "Pd", "Pd", "Pd", "Pd", "Pd", "Pd", "Pd", "Pd", "Pd", "Si", "Si", "Pd", "Pd", "Si", "Si", "Si", "Si", "Pd", "Pd", "Pd", "Pd", "Ta", "Ta", "Ta", "Ta", "Ta", "Ta", "Ta", "Ta", "Ta", "Ta", "Ta", "Ta", "Ta", "Ta", "Ta", "Ta", "Ta", "Ta", "Ta", "Ta", "Ta", "Ta", "Ta", "Ta", "Ta", "Ta", "Ta", "Ta", "Ta", "Ta", "Ta", "Ta", "Ta", "Ta", "Ta", "Ta", "Ta", "Ta", "Ta", "Ta", "Ta", "Ta", "Ta", "Ta"], "positions_angstrom": [[-10.584, -0.358, 5.5], [-3.247, -0.358, 5.5], [-5.583, 1.277, 5.825], [-8.427, -4.524, 5.825], [-11.185, -4.386, 6.166], [-8.341, 1.415, 6.166], [-9.874, -2.426, 6.376], [-7.03, 3.374, 6.376], [-12.352, -1.913, 6.878], [-5.015, -1.913, 6.878], [-3.288, 1.673, 6.707], [-10.625, 1.673, 6.707], [-14.265, -0.186, 7.255], [-6.928, -0.186, 7.255], [-4.877, 3.381, 7.457], [-7.721, -2.42, 7.457], [-9.458, -0.333, 8.05], [-2.121, -0.333, 8.05], [-4.834, 0.491, 8.306], [-12.172, 0.491, 8.306], [-10.018, -3.676, 8.591], [-7.174, 2.124, 8.591], [-2.618, 2.236, 9.062], [-9.955, 2.236, 9.062], [-11.46, -1.576, 9.264], [-4.123, -1.576, 9.264], [-4.063, 4.745, 9.677], [-6.656, -1.124, 9.704], [-4.96, 2.41, 9.837], [-7.79, -3.284, 9.758], [-1.406, 0.56, 10.365], [-8.56, 0.61, 10.142], [-9.323, -1.555, 10.628], [-6.576, 4.018, 10.634], [-3.856, 0.349, 10.877], [-11.159, 0.58, 11.006], [-6.503, 1.139, 11.216], [-9.392, -4.422, 11.105], [-11.611, -2.81, 11.379], [-8.976, 2.473, 11.756], [-4.802, 4.004, 13.11], [-7.156, -2.601, 12.181], [-13.114, -0.874, 11.715], [-5.453, -0.932, 12.422], [-8.35, -0.115, 13.11], [-1.729, 0.725, 12.889], [-9.366, -2.505, 13.083], [-7.061, 2.096, 13.297], [-2.724, 2.772, 13.354], [-10.583, 1.346, 13.342], [-11.336, -0.976, 13.361], [-3.16, -1.44, 13.243], [-4.759, 1.182, 13.403], [-9.225, -5.127, 13.586], [-9.031, 2.053, 15.305], [-11.687, 3.617, 15.167], [-12.197, 1.039, 15.579], [-14.206, 5.193, 15.453], [-15.046, 2.568, 15.328], [-15.565, -0.086, 15.443], [-17.55, 4.242, 15.513], [-18.016, 1.515, 15.583], [-18.821, -1.088, 15.525], [-20.64, 3.09, 15.491], [-11.088, 6.236, 15.422], [-7.582, 2.552, 17.733], [-10.158, 4.137, 17.74], [-10.672, 1.511, 17.76], [-12.666, 5.704, 17.739], [-13.301, 3.094, 17.669], [-13.925, 0.476, 17.775], [-15.836, 4.702, 17.754], [-16.466, 2.058, 17.781], [-17.133, -0.595, 17.776], [-19.067, 3.638, 17.778], [-19.699, 0.959, 17.774], [-9.151, 2.038, 20.082], [-11.711, 3.62, 20.082], [-12.336, 0.983, 20.082], [-14.27, 5.202, 20.082], [-14.896, 2.565, 20.082], [-15.522, -0.072, 20.082], [-17.455, 4.147, 20.082], [-18.081, 1.51, 20.082], [-18.707, -1.126, 20.082], [-20.641, 3.092, 20.082], [-11.085, 6.256, 20.082], [-7.559, 2.565, 22.412], [-10.118, 4.147, 22.412], [-10.744, 1.51, 22.412], [-12.678, 5.729, 22.412], [-13.303, 3.092, 22.412], [-13.929, 0.456, 22.412], [-15.863, 4.674, 22.412], [-16.488, 2.038, 22.412], [-17.114, -0.599, 22.412], [-19.048, 3.62, 22.412], [-19.674, 0.983, 22.412]]}, "notes_on_the_results": {"warnings": ["Relaxed from where they part, the two sides would give 4.04 J/m². The work to part is less, since a side lies lower when it's relaxed as it was first made.", "By PET-MAD's energies of known phases, these two would react, by 0.19 eV an atom. This is their contact before any new phase has grown."]}, "run_times": ["search of a film's placings with PET-MAD (98 atoms): 114 s on 16 vCPUs (AMD EPYC).", "r²SCAN+rVV10 relaxation of a slab, 5 runs (44 to 98 atoms): 37 to 543 s each on 16 vCPUs (AMD EPYC, Intel Xeon)."]}